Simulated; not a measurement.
{"subject": "Diffusion of one H adatom on Cu(111)", "series": ["Adatoms on Cu(111), in which the adatom changes", "H adatoms on metals' close-packed faces, in which the substrate's metal changes"], "substrate": "The cell has Cu₆₄ and one adatom, in 10.07 × 10.07 Å at 60°, and is 21.7 Å high. It was cut from the fcc crystal (a = 3.561 Å in r²SCAN+rVV10), with close-packed rows along x, and its lowest 32 atoms are held. The clean slab was relaxed in each semilocal method, also from one random shake, which found nothing lower by over 0.02 eV. No other reconstruction was tried, whatever the real face does.", "method": {"r²SCAN+rVV10": "Plane-wave PAW in the DFT code, with a cutoff of 510 eV (the middle of a smooth one), 3 × 3 k-points centred on Γ, Gaussian smearing of 0.15 eV extrapolated to zero, and a dipole correction. Sites and saddles were run without spin, unless a test of each found a lower magnetic state. Each site and saddle is converged to 0.03 eV/Å on DFT's own forces, and each saddle's DFT curvature along its path is negative or nearly zero, unless a doubt says otherwise. Forces had an SCF tolerance of 1e-6 eV an atom, which is looser than the default. Each energy had the default, and the program's search for lower electronic states.", "PBEsol": "Converged in the same way at its own lattice constant (+0.1%), with a cutoff of 510 eV. Its points began at r²SCAN+rVV10's, and it had no search of its own for other sites or paths.", "RPBE": "Converged in the same way at its own lattice constant (+3.2%), with a cutoff of 510 eV. Its points began at r²SCAN+rVV10's, and it had no search of its own for other sites or paths.", "search": "The learned potential PET-MAD-S v1.6.0, corrected to this case's 9 r²SCAN+rVV10 points, proposed the structures. From 6 unlike places it found 2 sites and traced 1 path between sites. Exchange with the surface's atoms isn't covered. Every energy here is DFT's, but which sites a saddle joins, and the stability of each point in other directions, rest on that corrected potential.", "left_out": "The energies have no zero-point or thermal part, and no spin–orbit coupling. The cell is neutral, and the surface has no defects but those named."}, "known_errors": ["Against 87 measured barriers on flat faces, mostly of metals, r²SCAN+rVV10's median error is 26% (0.08 eV), more often too high than too low, which misses our mark of 20%. Between cases that share an adatom or a substrate and differ by over 0.1 eV, it has the right order in 169 of 186 pairs, with a mean error of 47% of the mean difference. The measurements have errors too, and those of different laboratories sometimes differ severalfold. On the 67 that all three have, the median errors are 25% in r²SCAN+rVV10, 26% in PBEsol and 19% in RPBE.", "Against 26 measured adsorption energies of metal atoms, nearly all on metals, r²SCAN+rVV10's median error is 26% (0.53 eV; always guessing the measured median gives 15%), and it binds too strongly in 21. That misses our mark of 10%.", "A harder search from other starts, begun on another potential, was made for 24 random cases of this sort. It changed none of 31 barriers by over 0.03 eV, and 2 more had a value in only one of the searches. Rearranged structures are only met by chance, and it met one over 0.1 eV below the usual search's lowest in 1 of those cases. In one its lowest site was 1.6 eV (20%) higher.", "In 15 random cases on flat metals, two more layers with a finer k-mesh and more vacuum changed barriers by a mean of 0.01 eV (2% of their mean size) and at most 0.03 eV, and adsorption energies by a mean of 0.04 eV (1% or less of their mean size) and at most 0.14 eV. In 1 case the larger cell gave no barrier. In one more the two cells' lowest sites were unlike structures, 2.8 eV apart.", "In 11 random cases on flat metals, a wider cell changed barriers by a mean of 0.01 eV (3% of their mean size) and at most 0.07 eV, and adsorption energies by a mean of 0.04 eV (1% of their mean size) and at most 0.11 eV. In one more the two cells' lowest sites were unlike structures, 1.1 eV apart."], "meanings": "An adsorption energy is from the clean slab and the free atom, and is negative where the atom binds. A barrier for hopping is the highest saddle on the lowest route that was found from the adatom's lowest site to a copy of it, less that site's energy. A structure counts as rearranged, and not as a site, if an atom of the slab has left its place, or if the adatom lies over 2 Å below where it would touch the slab from above (by covalent radii).", "energies_eV": {"barrier for hopping, in the easiest direction": {"r²SCAN+rVV10": 0.135, "PBEsol": 0.139, "RPBE": 0.124}, "adsorption energy": {"r²SCAN+rVV10": -2.658, "PBEsol": -2.694, "RPBE": -2.351}}, "agreement_between_methods": ["The barrier for hopping spans 0.015 eV among these 3 methods, or 11% of their mean size.", "The adsorption energy spans 0.343 eV among these 3 methods, or 13% of their mean size.", "They agree on the sign of each energy that more than one of them gives."], "rates_per_second": {"about": "At 25, 100, 250 and 400 °C, for crossing one copy of that saddle from the site that its barrier counts from, by transition-state theory with no tunnelling or recrossing. Every method takes r²SCAN+rVV10's prefactors, which treat the adatom alone, on a held slab, as a quantum harmonic oscillator. The prefactors haven't been checked against measurements, and an error of 0.1 eV in a barrier changes a rate 49-fold at 25 °C and 5.6-fold at 400 °C.", "hopping, in the easiest direction": {"prefactor": "1.5e13, 1.5e13, 1.5e13, 1.6e13 (from vibrations of 24.7, 24.7 and 32.5 THz at the site, and 33.1 and 37.1 THz across the saddle)", "note": "The barrier is under 3 kT from 250 °C in r²SCAN+rVV10 and RPBE, and from 400 °C in PBEsol. The motion is then no longer by separate hops, and the rate is only a scale.", "r²SCAN+rVV10": "8.1e10, 2.3e11, 7.8e11, 1.5e12", "PBEsol": "6.9e10, 2.0e11, 7.1e11, 1.4e12", "RPBE": "1.2e11, 3.2e11, 9.9e11, 1.8e12", "fastest_over_slowest": "1.8, 1.6, 1.4, 1.3"}}, "routes_in_r²SCAN+rVV10": {"barrier for hopping, in the easiest direction": "Routes of this height span the whole plane. On the corrected potential one of them has 2 moves, of 1.5 and 1.5 Å, and advances by (2.5, 0.0) Å."}, "sites_and_saddles_in_r²SCAN+rVV10": {"lowest site": {"place": "an fcc hollow (above no atom of the second layer)", "nearest_neighbours_A": "3 Cu at 1.73", "height_over_the_clean_slab's_outermost_atom_A": 0.99, "most_displaced_atom_of_the_slab": "Cu, by 0.05 Å", "adatom's_Bader_charge_e": -0.3, "adatom's_Hirshfeld_moment_muB": 0.0, "change_in_the_work_function_eV": -0.03, "atoms_around_the_adatom_A": "H 0.00 0.00 0.00; Cu 1.26 -0.73 -0.95; Cu -1.26 -0.73 -0.94; Cu 0.00 1.45 -0.95; Cu 2.53 1.46 -1.00; Cu 0.00 -2.93 -1.00; Cu -2.53 1.46 -1.00; Cu 1.26 0.73 -3.03; Cu -1.26 0.73 -3.03; Cu 0.00 -1.45 -3.03; Cu 3.78 -0.73 -1.00; Cu 1.26 3.64 -1.00; Cu 2.52 -2.91 -1.00; Cu -1.26 3.64 -1.00; Cu -3.78 -0.73 -1.00; Cu -2.52 -2.91 -1.00; Cu 2.50 -1.44 -3.00; Cu -2.50 -1.44 -3.00; Cu 0.00 2.89 -3.00"}, "saddle of the hop": {"energy_over_the_lowest_site_eV": 0.135, "place": "a bridge", "nearest_neighbours_A": "2 Cu at 1.65", "height_over_the_clean_slab's_outermost_atom_A": 1.11, "most_displaced_atom_of_the_slab": "Cu, by 0.04 Å", "adatom's_Bader_charge_e": -0.27, "adatom's_Hirshfeld_moment_muB": 0.0, "change_in_the_work_function_eV": -0.02, "adatom's_rough_share_of_the_motion_along_the_path": 0.95, "atoms_around_the_adatom_A": "H 0.00 0.00 0.00; Cu -0.63 1.09 -1.07; Cu 0.63 -1.09 -1.07; Cu 1.89 1.09 -1.10; Cu -1.89 -1.09 -1.10; Cu 0.63 0.36 -3.16; Cu -3.16 1.10 -1.12; Cu 0.63 3.28 -1.12; Cu 3.16 -1.10 -1.12; Cu -0.63 -3.28 -1.12; Cu -0.63 -1.82 -3.14; Cu -1.88 0.36 -3.14; Cu -1.89 3.27 -1.12; Cu 1.89 -3.27 -1.12; Cu -0.63 2.52 -3.13; Cu 1.87 -1.81 -3.13"}, "other site 1": {"energy_over_the_lowest_site_eV": 0.001, "place": "an hcp hollow (above an atom of the second layer)", "nearest_neighbours_A": "3 Cu at 1.73", "height_over_the_clean_slab's_outermost_atom_A": 1.0, "most_displaced_atom_of_the_slab": "Cu, by 0.04 Å", "adatom's_Bader_charge_e": -0.29, "adatom's_Hirshfeld_moment_muB": 0.0, "change_in_the_work_function_eV": -0.03, "atoms_around_the_adatom_A": "H 0.00 0.00 0.00; Cu 0.00 -1.45 -0.95; Cu -1.25 0.72 -0.95; Cu 1.25 0.72 -0.95; Cu 0.00 0.00 -3.06; Cu -2.54 -1.46 -1.01; Cu 2.54 -1.46 -1.01; Cu 0.00 2.93 -1.01; Cu -1.25 -2.17 -3.02; Cu -2.51 0.00 -3.02; Cu 1.25 -2.17 -3.02; Cu -1.25 2.17 -3.02; Cu 2.51 0.00 -3.02; Cu 1.26 2.17 -3.02; Cu -1.26 -3.63 -1.01; Cu -3.78 0.73 -1.01; Cu 1.26 -3.63 -1.01; Cu -2.52 2.91 -1.01; Cu 3.78 0.73 -1.01; Cu 2.52 2.91 -1.01"}}, "clean_surface": {"work_function_eV": {"r²SCAN+rVV10": 4.93, "PBEsol": 4.93, "RPBE": 4.6}, "top_layer's_d_band_centre_from_the_Fermi_level_eV": {"r²SCAN+rVV10": {"Cu": -2.63}}}, "free_atom": {"moment_muB": {"r²SCAN+rVV10": 1.0, "PBEsol": 1.0, "RPBE": 1.0}}, "run_times": ["r²SCAN+rVV10 relaxation of a bulk metal in the DFT code (1 atoms): 8 s on 8 vCPUs (AMD EPYC).", "r²SCAN+rVV10 relaxation of a clean slab (64 atoms): 268 s on 16 vCPUs (AMD EPYC).", "search for sites and paths on the learned potential PET-MAD-S v1.6.0 (65 atoms): 51 s on 8 vCPUs (AMD EPYC).", "r²SCAN+rVV10 single points that steer the search in the DFT code, 2 runs (65 atoms): 55 to 318 s each on 16 vCPUs (AMD EPYC 9755, Intel Xeon 6975P-C).", "search for sites and paths on the learned potential PET-MAD-S v1.6.0, corrected to the DFT points so far, 2 runs (65 atoms): 111 to 194 s each on 8 vCPUs (AMD EPYC).", "r²SCAN+rVV10 points that settle a minimum, and its search for lower states, in the DFT code, 2 runs (65 atoms): 420 to 774 s each on 16 vCPUs (Intel Xeon).", "r²SCAN+rVV10 points that settle a saddle, and its search for lower states, in the DFT code (65 atoms): 653 s on 16 vCPUs (Intel Xeon 6975P-C).", "r²SCAN+rVV10 single point of a clean slab, with the search for lower states, in the DFT code (64 atoms): 305 s on 16 vCPUs (AMD EPYC).", "r²SCAN+rVV10 states of a free atom in the DFT code (1 atoms): 43 s on 8 vCPUs (AMD EPYC).", "r²SCAN+rVV10 single points for the adatom's vibrations in the DFT code, 2 runs (65 atoms): 306 s each on 16 vCPUs (Intel Xeon).", "PBEsol relaxation of a bulk metal in the DFT code (1 atoms): 7 s on 8 vCPUs (AMD EPYC).", "PBEsol relaxation of a clean slab, 2 runs (64 atoms): 11 to 136 s each on 16 vCPUs (AMD EPYC).", "PBEsol single point of a clean slab, with the search for lower states, in the DFT code (64 atoms): 223 s on 16 vCPUs (AMD EPYC).", "PBEsol states of a free atom in the DFT code (1 atoms): 8 s on 8 vCPUs (AMD EPYC).", "PBEsol points that settle a minimum, and its search for lower states, in the DFT code, 2 runs (65 atoms): 365 to 386 s each on 16 vCPUs (AMD EPYC, Intel Xeon).", "PBEsol points that settle a saddle, and its search for lower states, in the DFT code (65 atoms): 371 s on 16 vCPUs (AMD EPYC 9755).", "RPBE relaxation of a bulk metal in the DFT code (1 atoms): 6 s on 8 vCPUs (AMD EPYC).", "RPBE relaxation of a clean slab, 2 runs (64 atoms): 14 to 157 s each on 16 vCPUs (AMD EPYC).", "RPBE single point of a clean slab, with the search for lower states, in the DFT code (64 atoms): 282 s on 16 vCPUs (AMD EPYC).", "RPBE states of a free atom in the DFT code (1 atoms): 10 s on 8 vCPUs (AMD EPYC).", "RPBE points that settle a minimum, and its search for lower states, in the DFT code, 2 runs (65 atoms): 305 to 410 s each on 16 vCPUs (AMD EPYC, Intel Xeon).", "RPBE points that settle a saddle, and its search for lower states, in the DFT code (65 atoms): 331 s on 16 vCPUs (Intel Xeon)."]}